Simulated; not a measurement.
{"formula": "Pd6Ag2Au", "space_group": "Fmmm", "property": "plasma frequency and Fermi velocity", "method": {"name": "r²SCAN", "program": "The DFT code and BoltzTraP2 26.3.1", "known_error": "In our tests on 28 metals, its plasma frequencies missed the measured ones by 13% in the median and were mostly too high, most of all in the magnets Fe and FeSn, at 1.7 and 2.6 times the measured."}, "notes": ["BoltzTraP2 interpolated the bands from 5040 irreducible k-points. The sums over the Fermi surface are at 300 K, without spin–orbit coupling. The plasma frequency is Drude's, unscreened. All electrons are taken to have one mean free path λ, which isn't calculated. Correlations that make electrons heavier are left out."], "structure": {"cell": {"a": 3.948, "b": 11.844, "c": 12.063}, "sites": [["Pd", "8i", 0, 0, 0.3309], ["Pd", "16m", 0, 0.1668, 0.1694], ["Ag", "8h", 0, 0.3326, 0], ["Au", "4a", 0, 0, 0]], "relaxed_in": "r²SCAN", "starting_structure": "a calculated one from the Alexandria database"}, "values": {"plasma_frequency_eV": 5.25, "rms_fermi_velocity_1e5_m_per_s": 4.28, "resistivity_times_mean_free_path_1e-16_ohm_m2": 9.57, "lowest_plasma_frequency_eV": 4.85, "highest_plasma_frequency_eV": 5.57, "resistivity_times_mean_free_path_along_best_axis_1e-16_ohm_m2": 8.4, "resistivity_times_mean_free_path_along_worst_axis_1e-16_ohm_m2": 12.0}, "ground_state": {"method": "r²SCAN", "program": "dft", "energy_above_hull_meV_per_atom": 12, "magnetic_order": "none"}, "notes_on_the_results": {"notes": ["The plasma frequency is 5.57 eV along a, 5.31 along b and 4.85 along c, with a root mean square of 5.25. On their own k-mesh, these sums have 0.90 states per eV and atom at the Fermi level.", "The resistivity times λ is 8.40 × 10⁻¹⁶ Ω m² along a, 9.02 along b and 12.0 along c, with a harmonic mean of 9.57."]}, "run_times": {"this_property": ["r²SCAN single point with band energies, 15 runs (9 atoms, 375 k-points): from 10 s (bands at 121 k-points) to 24 s (bands at 891 k-points) on 16 vCPUs (AMD EPYC), summing to 4.7 min.", "BoltzTraP2, band interpolation and Boltzmann transport, 4 runs (9 atoms): from 16 s (11 bands, 259 irreducible k-points) to 35 s (11 bands, 1,781 irreducible k-points) on 4 vCPUs (AMD EPYC), summing to 90 s.", "BoltzTraP2, band interpolation and Boltzmann transport (9 atoms, 11 bands, 5,040 irreducible k-points): 1.8 min on 32 vCPUs (AMD EPYC).", "Together these used 2.3 vCPU-hours."]}}